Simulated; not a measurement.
{"formula": "ZrRh2Pd", "space_group": "P4/mmm", "property": "plasma frequency and Fermi velocity", "method": {"name": "r²SCAN", "program": "The DFT code and BoltzTraP2 26.3.1", "known_error": "In our tests on 28 metals, its plasma frequencies missed the measured ones by 13% in the median and were mostly too high, most of all in the magnets Fe and FeSn, at 1.7 and 2.6 times the measured."}, "notes": ["BoltzTraP2 interpolated the bands from 294 irreducible k-points. The sums over the Fermi surface are at 300 K, without spin–orbit coupling. The plasma frequency is Drude's, unscreened. All electrons are taken to have one mean free path λ, which isn't calculated. Correlations that make electrons heavier are left out."], "structure": {"cell": {"a": 3.992, "c": 3.87}, "sites": [["Zr", "1a", 0, 0, 0], ["Rh", "2e", 0, 0.5, 0.5], ["Pd", "1c", 0.5, 0.5, 0]], "relaxed_in": "r²SCAN", "starting_structure": "a calculated one from the Alexandria database"}, "values": {"plasma_frequency_eV": 5.35, "rms_fermi_velocity_1e5_m_per_s": 4.31, "resistivity_times_mean_free_path_1e-16_ohm_m2": 8.02, "lowest_plasma_frequency_eV": 5.21, "highest_plasma_frequency_eV": 5.41, "resistivity_times_mean_free_path_along_best_axis_1e-16_ohm_m2": 7.68, "resistivity_times_mean_free_path_along_worst_axis_1e-16_ohm_m2": 8.8}, "ground_state": {"method": "r²SCAN", "program": "dft", "energy_above_hull_meV_per_atom": 43, "magnetic_order": "none"}, "notes_on_the_results": {"notes": ["The plasma frequency is 5.41 eV in the ab plane and 5.21 along c, with a root mean square of 5.35. On their own k-mesh, these sums have 0.91 states per eV and atom at the Fermi level.", "The resistivity times λ is 7.68 × 10⁻¹⁶ Ω m² in the ab plane and 8.80 along c, with a harmonic mean of 8.02."]}, "run_times": {"this_property": ["r²SCAN single point with band energies, 3 runs (4 atoms, 686 k-points): from 9 s (bands at 125 k-points) to 14 s (bands at 294 k-points) on 4 vCPUs (AMD EPYC), summing to 32 s.", "BoltzTraP2, band interpolation and Boltzmann transport, 2 runs (4 atoms, 5 bands): 8 s (125 irreducible k-points) and 9 s (294 irreducible k-points) on 4 vCPUs (Intel Xeon).", "Together these used 3.3 vCPU-minutes."]}}